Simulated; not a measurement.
{"formula": "V0.233W0.767B", "space_group": "Cmcm", "property": "random alloy", "of": {"alloy": "V1-xWxB", "x": 0.767}, "method": {"name": "r²SCAN on a special quasirandom cell of 60 atoms, at 0 K and without the entropy of mixing", "program": "The DFT code, and icet 4.0 for the arrangement", "known_error": "We have no test on such alloys, and in our tests on eight alloys of two metals, the mixing energy missed the measured or fitted one by 17 meV per atom on average, and by 48 in Cu–Au."}, "notes": ["Neither end member was found to have moments, and the cell was calculated without spin.", "The formation energy is relative to bcc W, bcc V and α-rhombohedral B.", "Our list of phases has no other structure of this formula, so none was compared."], "values": {"mixing_energy_meV_per_atom": -28.1, "interaction_parameter_eV_per_shared_site": -0.315, "formation_energy_eV_per_atom": -0.521, "density_g_per_cm3": 13.52, "volume_Å3_per_atom": 10.05, "volume_above_vegards_law_percent": 0.4}, "structure": {"cell": {"a": 3.14, "b": 8.36, "c": 3.062}, "sites": [[{"V": 0.233, "W": 0.767}, "4c", 0, 0.1452, 0.25], ["B", "4c", 0, 0.4383, 0.25]], "relaxed_in": "r²SCAN", "starting_structure": "one between the relaxed VB and WB, both begun in the structure of VB, which is a measured one from the Crystallography Open Database"}, "ground_state": {"method": "r²SCAN", "program": "dft", "energy_above_hull_meV_per_atom": 7}, "notes_on_the_results": {"notes": ["Among measured and predicted phases the hull is of WB (I4_1/amd) and VWB2 (Amm2), and lies 35 meV per atom below the end members in this structure, from which the mixing energy is taken.", "The mixing energy takes the end members on the cell's own k-points, and would be −27.8 meV per atom with them on their usual meshes. In our tests on small cells of metals, the k-points left errors of up to 4 meV per atom in the mixing energy.", "The structure is the supercell's average, in VB's symmetry, and the atoms lie up to 0.07 Å from its sites. A learned potential took the relaxation's first steps, and DFT finished it."]}, "run_times": {"this_property": ["r²SCAN single point, 14 runs: from 5 s (4 atoms, 864 k-points, light settings) to 9 s (4 atoms, 864 k-points, spin-polarised, light settings) on 4 vCPUs (AMD EPYC), summing to 93 s.", "r²SCAN single point, 4 runs: from 6 s (8 atoms, 486 k-points, spin-polarised, light settings) to 3.5 min (60 atoms, 180 k-points) on 16 vCPUs (AMD EPYC), summing to 4.0 min.", "r²SCAN relaxation, 2 runs (4 atoms): 9 s (1,056 k-points, 6 steps) and 15 s (864 k-points, 5 steps) on 4 vCPUs (AMD EPYC).", "r²SCAN relaxation, 3 runs: from 10 s (4 atoms, 5,760 k-points, 5 steps) to 2.6 min (60 atoms, 80 k-points, 5 steps) on 16 vCPUs (AMD EPYC), summing to 3.0 min.", "r²SCAN single point with band energies, 2 runs (4 atoms): 9 s (1,200 k-points, bands at 876 k-points) and 18 s (1,080 k-points, bands at 775 k-points) on 4 vCPUs (AMD EPYC).", "The learned potential PET-MAD, first guess at the structure, which DFT may not use (4 atoms): 12 s on 4 vCPUs (AMD EPYC).", "The learned potential PET-MAD, relaxations of the shaken end members, with the choice of their supercell (60 atoms): 25 s on 4 vCPUs (AMD EPYC).", "icet and the learned potential PET-MAD, search for a special quasirandom structure, and its relaxation to start DFT from (60 atoms): 20 s on 4 vCPUs (Intel Xeon).", "Together these used 2.1 vCPU-hours.", "Its runs, timed or not, include those on its pure end members."]}}